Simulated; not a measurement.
{"formula": "Rb2VCl4", "space_group": "I4/mmm", "property": "relaxed structure and formation energy", "method": {"name": "r²SCAN+U+rVV10 (U = 1 eV on V)", "program": "dft", "known_error": "On oxides and halides with a U in our tests, it missed measured formation enthalpies by 0.03 eV per atom and volumes by 2% on average. Its competing phases and elements may have used any of our builds. Put on one zero, their energies agreed within 0.13 meV per atom in nine of ten, but about one magnetic run in fifty ended in another state."}, "notes": ["A learned potential took the relaxation's first steps, and DFT finished it. No distortion of lower symmetry was looked for, except any that an order of spins or orbitals brings, so the crystal may be unstable against one.", "The hull is built from a list of measured and predicted phases of these elements, in the same method. Most of those were relaxed by a learned potential and then loosely by DFT, which in a few left the potential's cell as it was.", "The energies of the metals with a U, and of O₂, F₂ and Cl₂, each have a shift that is fitted to measured formation enthalpies.", "A label such as Cl1 counts that element's sites, in the structure's order.", "The formation energy is relative to bcc Rb, V's fitted energy and Cl₂'s fitted energy.", "Our list of phases has no other structure of this formula, so none was compared.", "Its gap is called direct or indirect in the zone of the magnetic cell, which is twice as large as the crystal's primitive cell and folds its bands.", "In our tests on five chlorides and bromides, the gap in r²SCAN with a U was up to 1.5 eV too narrow.", "r²SCAN+U+rVV10 can choose the wrong magnetic order, or give one to a crystal that really has none."], "structure": {"cell": {"a": 4.943, "c": 16.064}, "sites": [["Rb", "4e", 0, 0, 0.3575], ["V", "2a", 0, 0, 0], ["Cl", "4c", 0, 0.5, 0], ["Cl", "4e", 0, 0, 0.1563]], "relaxed_in": "r²SCAN+U+rVV10 (U = 1 eV on V)", "before_relaxation": {"source": "a calculated one from the Alexandria database", "space_group": "I4/mmm", "cell": {"a": 5.017, "c": 16.326}, "sites": [["Rb", "4e", 0, 0, 0.3573], ["V", "2a", 0, 0, 0], ["Cl", "4c", 0, 0.5, 0], ["Cl", "4e", 0, 0, 0.1534]]}}, "values": {"formation_energy_eV_per_atom": -2.005, "energy_above_hull_meV_per_atom": 9, "band_gap_eV": 2.91, "gap_is_direct": false, "least_direct_gap_eV": 2.97, "density_g_per_cm3": 3.08, "volume_Å3_per_atom": 28.03, "magnetic_order": "antiferromagnetic", "kind_of_order_is_decided_in_this_method": true, "net_moment_μB_per_formula_unit": 0.0, "dimensions_of_bonding": 3, "is_polar": false, "nearest_neighbours_Å": {"V–Cl": 2.47, "Rb–Cl": 3.23}, "neighbours": {"Rb": "9 Cl (1 at 3.23, 4 at 3.37 and 4 at 3.50 Å)", "V": "6 Cl (4 at 2.47 and 2 at 2.51 Å) [VCl₆ octahedron]", "Cl1": "2 V at 2.47 Å (180° apart) and 4 Rb at 3.37 Å", "Cl2": "1 V at 2.51 Å and 5 Rb (1 at 3.23 and 4 at 3.50 Å)"}, "lowest_mixture_of_other_formulas": [{"formula": "RbVCl3", "space_group": "P6_3/mmc", "share_of_atoms": 0.714, "formation_energy_eV_per_atom": -1.929, "structure_is_from": "the Materials Project"}, {"formula": "RbCl", "space_group": "Pm-3m", "share_of_atoms": 0.286, "formation_energy_eV_per_atom": -2.226, "structure_is_from": "the Materials Project"}], "energy_above_that_mixture_meV_per_atom": 9}, "notes_on_the_results": {"notes": ["Through its 6 Cl, V shares corners with 4 V (V–Cl–V 180°). That count leaves out Rb.", "The RbCl in the mixture lies 5 meV per atom below its usual form, which is in space group Fm-3m (COD 9009736).", "The relaxed crystal is itself among the listed phases, one built by analogy with a form of Rb₂MnCl₄.", "Occupations of the d shells' natural orbitals, out of 1 for each spin, with U = 1 eV on V: V, majority 0.99 × 3, 0.16, 0.15 and minority 0.13, 0.12, 0.04 × 3."]}, "run_times": {"relaxation_and_ground_state": ["The learned potential PET-OMat, first guess at the structure, which DFT may not use (7 atoms): 8 s on 4 vCPUs (AMD EPYC).", "r²SCAN+U+rVV10 single point, 8 runs: from 7 s (7 atoms, 75 k-points, light settings) to 21 s (7 atoms, 243 k-points, spin-polarised) on 4 vCPUs (Intel Xeon), summing to 1.8 min.", "r²SCAN+U+rVV10 single point, 2 runs (14 atoms, spin-polarised): 8 s (36 k-points, light settings) and 19 s (120 k-points) on 16 vCPUs (Intel Xeon).", "r²SCAN+U+rVV10 relaxation (7 atoms, 75 k-points, spin-polarised, 5 steps): 20 s on 4 vCPUs (Intel Xeon).", "r²SCAN+U+rVV10 relaxation (14 atoms, 120 k-points, spin-polarised, 4 steps): 20 s on 16 vCPUs (Intel Xeon).", "r²SCAN+U+rVV10 single point with band energies, 2 runs (14 atoms, 120 k-points, spin-polarised): 16 s (bands at 9 k-points) and 24 s (bands at 52 k-points) on 16 vCPUs (Intel Xeon).", "Together these used 32 vCPU-minutes."]}}